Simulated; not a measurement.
{"formula": "Au5Ge2", "space_group": "C2/c", "property": "relaxed structure and formation energy", "method": {"name": "r²SCAN", "program": "dft", "known_error": "On alloys and other crystals with few anions or none in our tests, it missed measured formation enthalpies by 0.05 eV per atom and volumes by 1.5% on average. Its competing phases and elements may have used any of our builds. Put on one zero, their energies agreed within 0.13 meV per atom in nine of ten, but about one magnetic run in fifty ended in another state."}, "notes": ["The values with spin–orbit coupling rest on a further run, with no atom moved. All the others leave it out.", "The hull is built from a list of measured and predicted phases of these elements, in the same method. Most of those were relaxed by a learned potential and then loosely by DFT, which in a few left the potential's cell as it was.", "In our tests the cohesive energies of 22 transition metals missed by 0.4 eV per atom on average, and a compound carries its elements' errors in proportion.", "The states at the Fermi level are averaged over about 0.1 eV.", "A label such as Au1 counts that element's sites, in the structure's order.", "The formation energy is relative to fcc Au and diamond Ge.", "Our list of phases has no other structure of this formula, so none was compared."], "values": {"formation_energy_eV_per_atom": 0.082, "energy_above_hull_meV_per_atom": 82, "cohesive_energy_eV_per_atom": 3.47, "band_gap_eV": 0.0, "states_at_fermi_level_per_eV_per_atom": 0.35, "unenhanced_sommerfeld_coefficient_mJ_per_K2_per_mol_of_atoms": 0.83, "density_g_per_cm3": 14.1, "volume_Å3_per_atom": 19.01, "magnetic_order": "none", "formation_energy_with_spin_orbit_eV_per_atom": 0.081, "band_gap_with_spin_orbit_eV": 0.0, "states_at_fermi_level_with_spin_orbit_per_eV_per_atom": 0.37, "dimensions_of_bonding": 3, "is_polar": false, "nearest_neighbours_Å": {"Au–Ge": 2.53}, "neighbours": {"Au1": "4 Ge (2 at 2.53 and 2 at 3.27 Å, the nearest two 92° apart) and 4 Au (2 at 2.87 and 2 at 2.88 Å)", "Au2": "2 Ge at 2.61 and 2.69 Å and 7 Au at 2.86 to 3.02 Å", "Au3": "3 Ge (1 at 2.58, 1 at 2.60 and 1 at 3.29 Å) and 7 Au (5 at 2.88 to 2.91 and 2 at 3.28 Å)", "Ge": "7 Au (5 at 2.53 to 2.69 and 2 at 3.27 to 3.29 Å) and 2 Ge at 3.24 Å"}, "lowest_mixture_of_other_formulas": [{"formula": "Au", "share_of_atoms": 0.714}, {"formula": "Ge", "share_of_atoms": 0.286}], "energy_above_that_mixture_meV_per_atom": 82}, "structure": {"cell": {"a": 15.905, "b": 5.94, "c": 5.724, "beta": 100.12}, "sites": [["Au", "4e", 0, 0.1659, 0.25], ["Au", "8f", 0.0964, 0.494, 0.5525], ["Au", "8f", 0.2437, 0.0407, 0.6274], ["Ge", "8f", 0.1159, 0.1286, 0.8339]], "relaxed_in": "r²SCAN", "before_relaxation": {"source": "a calculated one from the Alexandria database", "space_group": "C2/c", "cell": {"a": 15.973, "b": 5.932, "c": 5.833, "beta": 98.54}, "sites": [["Au", "4e", 0, 0.1751, 0.25], ["Au", "8f", 0.0999, 0.4732, 0.5681], ["Au", "8f", 0.2404, 0.0588, 0.6453], ["Ge", "8f", 0.1124, 0.1267, 0.8769]]}}, "notes_on_the_results": {"notes": ["DFT reaches this structure both by itself and after a learned potential has taken the relaxation's first steps. No distortion of lower symmetry was looked for, except any that an order of spins or orbitals brings, so the crystal may be unstable against one.", "No lower state came from starting with parallel spins."]}, "run_times": {"relaxation_and_ground_state": ["The learned potential PET-MAD, first guess at the structure, which DFT may not use (14 atoms): 16 s on 4 vCPUs (AMD EPYC).", "r²SCAN single point, 3 runs (14 atoms): from 10 s (36 k-points, spin-polarised) to 42 s (48 k-points, spin-polarised) on 4 vCPUs, summing to 62 s.", "r²SCAN single point, 3 runs (14 atoms): from 6 s to 16 s (both of those: 120 k-points, spin-polarised, light settings) on 16 vCPUs, summing to 33 s.", "r²SCAN relaxation, 2 runs (14 atoms): 8 s (60 k-points, 5 steps) and 43 s (160 k-points, 9 steps) on 16 vCPUs (Intel Xeon).", "r²SCAN single point with band energies (14 atoms, 192 k-points, bands at 257 k-points): 58 s on 16 vCPUs (Intel Xeon).", "r²SCAN single point with density of states (14 atoms, 75 k-points, 600-point k-mesh for the density of states): 26 s on 16 vCPUs (Intel Xeon).", "r²SCAN+SOC single point with density of states (14 atoms, 75 k-points, 600-point k-mesh for the density of states): 36 s on 16 vCPUs (AMD EPYC).", "Together these used 60 vCPU-minutes."]}}